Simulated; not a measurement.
{"formula": "C13H9CuN3O3S2", "space_group": "P-1", "property": "refractive index and optical absorption", "method": {"name": "r²SCAN+rVV10 by independent particles, moved to HSE06's gap, without excitons, local fields, phonons or spin–orbit coupling", "program": "dft", "known_error": "We have no test on magnets, and in our tests on 54 other crystals with direct gaps over 1.2 eV, it missed the refractive index measured below the gap by 3% on average."}, "notes": ["The onsets share the error of HSE06's gap. In our tests on nine magnetic oxides of copper, HSE06's gap was always wider than the measured one, by 1.4 eV on average.", "Coordinates of k are in the reciprocal axes of the conventional cell.", "The remaining notes are on the crystal's structure and ground state.", "r²SCAN binds monovalent Cu in oxides too weakly against divalent Cu and the metal, by about 0.1 eV for each Cu atom in our test against measurement. So it makes Cu₂O unstable against CuO and Cu, though the real one is stable.", "Without a U, the gap in r²SCAN+rVV10 of a compound with moments on an open d shell can be several times too narrow.", "r²SCAN+rVV10 can choose the wrong magnetic order, or give one to a crystal that really has none."], "caution": "Some of these results are doubtful; see the notes after them.", "values": {"refractive_index_at_long_wavelengths": 1.89, "electronic_permittivity": 3.57, "refractive_index_at_589_nm": 1.98, "refractive_index_at_589_nm_by_polarisation": {"at 36° from a": 1.72, "at 49° from c": 2.02, "at 41° from c": 2.17}, "birefringence_at_long_wavelengths": 0.39, "birefringence_at_589_nm": 0.451, "abbe_number": null, "onset_of_direct_absorption_at_1_per_μm_eV": 2.68, "onset_above_band_gap_eV": 0.09, "onset_of_direct_absorption_at_10_per_μm_eV": 2.69, "direct_absorption_at_589_nm_per_μm": 0, "efficiency_of_an_ideal_solar_cell_0.5_μm_thick_by_direct_absorption_percent": 6.0}, "structure": {"cell": {"a": 7.298, "b": 7.444, "c": 12.869, "alpha": 82.4, "beta": 85.68, "gamma": 74.21}, "sites": [["Cu", "2i", 0.1919, 0.0436, 0.1398], ["C", "2i", 0.0167, 0.7226, 0.7192], ["C", "2i", 0.0942, 0.6749, -0.0057], ["C", "2i", 0.0981, 0.6364, 0.8183], ["C", "2i", 0.1825, 0.015, 0.3766], ["C", "2i", 0.213, 0.1069, 0.4589], ["C", "2i", 0.2514, 0.5204, 0.0101], ["C", "2i", 0.2516, 0.478, 0.8288], ["C", "2i", 0.2305, 0.8176, 0.3876], ["C", "2i", 0.2896, 0.004, 0.5508], ["C", "2i", 0.3306, 0.421, 0.9265], ["C", "2i", 0.3088, 0.7161, 0.4794], ["C", "2i", 0.3402, 0.8088, 0.5608], ["C", "2i", 0.3614, 0.9561, 0.922], ["O", "2i", -0.0221, 0.7439, 0.2791], ["O", "2i", 0.2798, 0.769, 0.1913], ["O", "2i", 0.2735, 0.4971, 0.3161], ["N", "2i", 0.0211, 0.7319, 0.9004], ["N", "2i", 0.1046, 0.1147, 0.2827], ["N", "2i", 0.27, 1.001, 0.9979], ["H", "2i", 0.0256, 0.7546, 0.0576], ["H", "2i", 0.0651, 0.6547, 0.6488], ["H", "2i", 0.1839, 0.2588, 0.4484], ["H", "2i", 0.3091, 0.4798, 0.0874], ["H", "2i", 0.3123, 0.0764, 0.6144], ["H", "2i", 0.3085, 0.4028, 0.7619], ["H", "2i", 0.3437, 0.5641, 0.486], ["H", "2i", 0.4071, 0.7285, 0.631], ["H", "2i", 0.4533, 0.3009, 0.9362], ["S", "2i", 0.183, 0.6949, 0.2876], ["S", "2i", 0.4866, 0.8906, 0.8177]], "relaxed_in": "r²SCAN+rVV10", "starting_structure": "a measured one from the Crystallography Open Database"}, "ground_state": {"method": "r²SCAN+rVV10", "program": "dft", "energy_above_hull_meV_per_atom": 279, "magnetic_order": "ferromagnetic", "kind_of_order_is_decided_in_this_method": false}, "notes_on_the_results": {"notes": ["Every transition is moved up by 1.44 eV, which makes the least direct gap 2.68 eV, as in HSE06. The band gap in HSE06 is 2.59 eV, and without phonons nothing is absorbed between the two.", "The transition across r²SCAN+rVV10's least direct gap, at a point near k = (0.33, −0.28, 0.25), is weak: its Kane energy 2|p|²/m is 0.09 eV, as a mean over polarisations. The first transition at that point whose mean Kane energy is 1 eV or more lies 1.61 eV higher. But absorption is strong just above that gap, so the transition across the least direct gap doesn't describe the edge.", "Some polarisation reaches 1 per μm at 2.68 eV, but from 2.79 to 2.96 eV none does, and only at 3.12 eV do they all. The first polarisation lies at 25° from a and the last at 29° from b, 54° apart. In between, the strongest absorption falls back to 0.00 per μm, at 2.90 eV.", "Up to 10 eV, the mean ε₂, smoothed by 0.1 eV, has peaks of 3.8 at 4.3 eV and 5.2 at 7.1 eV.", "The mean index rises by 0.1328 from 656 to 486 nm, for an Abbe number of 7.4, which doesn't count, since the crystal absorbs at or near those wavelengths.", "Sunlight (AM1.5G) offers 5.2 mA/cm² above the band gap of 2.59 eV, of which a film 500 nm thick on a mirror, with no reflection at its front, absorbs 2.9 by direct transitions. With only the radiative loss of a perfect absorber with that gap, a film's efficiency would be 6.0%. That is as uncertain as the absorption near the edge.", "The shift exceeds the gap that it corrects, so the strength of the absorption near the edge is uncertain. Where that absorption is strong, the index is uncertain too, even at long wavelengths. In a magnet one shift for all transitions is crude, and those within an ion's own shell, which colour many such crystals, are missing. Local fields, which are strong in a molecule or a molecular ion, would lower the index most along its bonds, and can halve the birefringence, though they hardly changed a carbonate's.", "A weaker band lies below the main absorption, and the onset at 1 per μm may be either's.", "The remaining notes are on the crystal's structure and ground state.", "The crystal's relaxation moved far from the starting structure.", "Its volume ends 13% smaller and its cell's b ends 13% shorter than in the measured structure from which it began. The calculation leaves out thermal and zero-point expansion.", "The magnetic order is undecided, since the lowest states are too close to rank with confidence.", "The gap depends on the order: in r²SCAN+rVV10 and on the same k-points, another state, with opposed spins and no net moment, has a gap that is 0.08 eV wider."]}, "run_times": {"this_property": ["HSE06 single point with band energies (62 atoms, 12 k-points, bands at 7 k-points, spin-polarised): 96 s on 32 vCPUs (Intel Xeon).", "r²SCAN+rVV10 single point with independent-particle optics (62 atoms, 60 k-points, 283 bands, k·p interpolation between the k-points, spin-polarised): 98 s on 16 vCPUs (AMD EPYC).", "r²SCAN+rVV10 single point with independent-particle optics (62 atoms, 60 k-points, 1 k-point for the optics, 75 empty bands, spin-polarised): 5.0 min on 16 vCPUs (Intel Xeon).", "Together these used 2.6 vCPU-hours."]}}